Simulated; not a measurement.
{"material": "Ag(001) on TiSi₂(111) (C49 structure)", "family": "metal films on silicides and a germanide", "design": {"metal": "Ag(001)", "substrate": "C49-TiSi2(111)"}, "interface": "Ag(001) on TiSi₂(111) (C49 structure)", "metal_structure": "fcc", "model": "A clean film on a clean face, at 0 K. It is strained to a common cell with at least six of its atoms to a layer, and never to a smaller one or a multiple of that, even where the two lattices match, so it usually meets the face at many different sites. The work of adhesion is the work to part them, or twice the metal's surface energy if that is less. The contact angle follows from it by the Young–Dupré equation.", "method": "r²SCAN+rVV10 with PAW at 450 eV, in the DFT code. The learned potential PET-MAD searched for the face's reconstruction and the film's placing, and DFT relaxed the lowest that it found, with the ceramic's lower half held and the film's outer layers rigid. There is no dipole correction. Each material's crystal and surface energy, and an insulator's band edges, were calculated once beforehand, and aren't among this design's timed runs.", "check_against_measurements": {"summary": "No measurement of wetting was found for these crystals, so the values are unchecked. On insulating oxides and halides, the same method's changes were 0.73 J/m² off, against 0.84 for predicting none.", "properties": {}}, "work_of_adhesion_J_per_m2": 1.83, "work_to_part_J_per_m2": 1.83, "work_to_part_before_sides_relax_J_per_m2": 2.04, "work_to_part_by_PET_MAD_J_per_m2": 1.48, "given_back_as_sides_relax_J_per_m2": {"film": 0.14, "ceramic": 0.07}, "contact_angle_degrees": 66, "metal_surface_energy_J_per_m2": 1.29, "ceramic_surface_energy_mean_of_both_faces_J_per_m2": 1.95, "first_layer_above_highest_ceramic_atom_angstrom": 1.82, "first_layer_to_nearest_ceramic_atom": {"Ag–Si": {"least_angstrom": 2.41, "mean_angstrom": 2.63, "film_atoms": 13, "film_atoms_near_the_least": 10, "near_means_within_angstrom": 0.35}, "Ag–Ti": {"least_angstrom": 2.92, "mean_angstrom": 3.43, "film_atoms": 13, "film_atoms_near_the_least": 4, "near_means_within_angstrom": 0.35}}, "in_the_top_angstrom_of_a_cell_of_the_bare_face": "3 Si and 1 Ti", "area_angstrom2": 102.9, "film_principal_strains": [0.0174, -0.0629], "angle_as_laid_between_film_shortest_in_plane_bond_and_face_shortest_repeat_degrees": 22.8, "k_mesh": [3, 3, 1], "crystals": ["TiSi₂ is indexed in Cmcm, with a = 3.521 Å, b = 13.469 Å, c = 3.562 Å, as DFT relaxed it. It started from the Materials Project's entry mp-1077503, which PET-MAD relaxed first."], "structure_relaxed_by_PET_MAD": {"cell_angstrom": [[-7.852, -4.929, 0.0], [5.179, -9.859, 0.0], [0.0, 0.0, 28.446]], "elements": ["Si", "Si", "Si", "Ti", "Ti", "Ti", "Ti", "Ti", "Ti", "Si", "Si", "Si", "Si", "Si", "Si", "Si", "Si", "Si", "Si", "Si", "Si", "Ti", "Ti", "Ti", "Ti", "Ti", "Ti", "Si", "Si", "Si", "Si", "Si", "Si", "Si", "Si", "Si", "Si", "Si", "Si", "Ti", "Ti", "Ti", "Ti", "Ti", "Ti", "Si", "Si", "Si", "Si", "Si", "Si", "Si", "Si", "Si", "Si", "Si", "Si", "Ti", "Ti", "Ti", "Ti", "Ti", "Ti", "Si", "Si", "Si", "Si", "Si", "Si", "Si", "Si", "Si", "Ag", "Ag", "Ag", "Ag", "Ag", "Ag", "Ag", "Ag", "Ag", "Ag", "Ag", "Ag", "Ag", "Ag", "Ag", "Ag", "Ag", "Ag", "Ag", "Ag", "Ag", "Ag", "Ag", "Ag", "Ag", "Ag", "Ag", "Ag", "Ag", "Ag", "Ag", "Ag", "Ag", "Ag", "Ag", "Ag", "Ag", "Ag", "Ag", "Ag", "Ag", "Ag", "Ag", "Ag", "Ag", "Ag", "Ag", "Ag", "Ag", "Ag", "Ag", "Ag"], "positions_angstrom": [[-0.228, -1.939, 5.5], [-2.01, -11.797, 5.5], [-1.119, -6.868, 5.5], [-2.115, -9.245, 5.846], [-1.224, -4.316, 5.846], [4.846, -9.245, 5.846], [-5.698, -6.085, 6.572], [0.372, -11.014, 6.572], [1.263, -6.085, 6.572], [1.278, -3.538, 6.356], [-0.504, -13.396, 6.356], [0.387, -8.467, 6.356], [-3.274, -5.237, 7.154], [2.796, -10.166, 7.154], [-4.165, -10.166, 7.154], [-3.721, -7.691, 7.19], [-2.83, -2.762, 7.19], [3.24, -7.691, 7.19], [-0.238, -4.496, 8.098], [-2.019, -14.354, 8.098], [-1.128, -9.425, 8.098], [-1.303, -6.878, 8.179], [-0.412, -1.949, 8.179], [-2.194, -11.807, 8.179], [-5.633, -8.614, 8.912], [-4.742, -3.685, 8.912], [1.328, -8.614, 8.912], [-5.685, -6.065, 9.05], [0.385, -10.994, 9.05], [1.276, -6.065, 9.05], [-3.253, -7.779, 9.744], [-2.362, -2.85, 9.744], [3.708, -7.779, 9.744], [-2.817, -5.313, 9.746], [3.253, -10.242, 9.746], [-3.708, -10.242, 9.746], [0.561, -2.103, 10.525], [-1.228, -11.96, 10.544], [-0.32, -7.044, 10.514], [-0.433, -4.472, 10.665], [-2.227, -14.326, 10.681], [-1.32, -9.402, 10.672], [-4.729, -6.244, 11.398], [1.326, -11.179, 11.398], [2.234, -6.246, 11.419], [-5.815, -8.614, 11.514], [-4.936, -3.693, 11.51], [1.148, -8.629, 11.529], [-2.37, -5.401, 12.173], [3.665, -10.31, 12.177], [-3.263, -10.329, 12.196], [-2.823, -7.855, 12.181], [-1.951, -2.921, 12.176], [-3.722, -12.78, 12.252], [0.494, -4.595, 13.257], [-6.47, -4.632, 13.262], [-0.359, -9.565, 13.323], [0.433, -2.063, 13.043], [-1.309, -11.938, 13.1], [-0.382, -7.005, 13.01], [-4.704, -8.762, 13.784], [-3.827, -3.895, 13.751], [2.229, -8.777, 13.846], [-4.953, -6.229, 14.168], [1.25, -11.2, 14.199], [1.966, -6.178, 14.235], [-2.205, -7.895, 14.508], [-1.451, -3.081, 14.556], [-3.171, -12.884, 14.702], [-1.768, -5.453, 14.534], [4.152, -10.44, 14.54], [-2.753, -10.318, 14.566], [-1.953, -11.291, 16.722], [-2.763, -8.616, 16.765], [-3.343, -5.809, 16.464], [-3.564, -2.965, 16.551], [0.85, -10.167, 16.55], [0.117, -7.539, 16.072], [-0.522, -4.931, 16.704], [-0.826, -2.227, 16.774], [3.794, -9.454, 16.794], [2.941, -6.949, 16.516], [-5.615, -9.303, 16.518], [-5.991, -6.633, 16.486], [-0.966, -13.757, 16.024], [-3.073, -12.772, 18.83], [-3.82, -10.172, 18.785], [-4.345, -7.468, 18.77], [-4.872, -4.798, 18.634], [-0.207, -12.022, 18.734], [-0.877, -9.378, 18.722], [-1.546, -6.744, 18.675], [-2.121, -4.05, 18.811], [2.552, -11.213, 18.791], [1.882, -8.581, 18.724], [1.226, -5.988, 18.707], [0.762, -3.315, 18.796], [0.285, -0.621, 18.781], [-2.003, -11.071, 20.909], [-2.594, -8.417, 20.909], [-3.186, -5.762, 20.909], [-3.777, -3.108, 20.909], [0.811, -10.312, 20.909], [0.22, -7.658, 20.909], [-0.371, -5.004, 20.909], [-0.962, -2.35, 20.909], [3.626, -9.554, 20.909], [3.034, -6.9, 20.909], [-5.408, -9.175, 20.909], [-6.0, -6.521, 20.909], [-1.412, -13.725, 20.909], [-3.114, -12.777, 22.946], [-3.706, -10.123, 22.946], [-4.297, -7.469, 22.946], [-4.888, -4.814, 22.946], [-0.3, -12.019, 22.946], [-0.891, -9.364, 22.946], [-1.483, -6.71, 22.946], [-2.074, -4.056, 22.946], [2.514, -11.26, 22.946], [1.923, -8.606, 22.946], [1.332, -5.952, 22.946], [0.74, -3.298, 22.946], [0.149, -0.644, 22.946]]}, "structure_relaxed_by_DFT": {"cell_angstrom": [[-7.852, -4.929, 0.0], [5.179, -9.859, 0.0], [0.0, 0.0, 28.446]], "elements": ["Si", "Si", "Si", "Ti", "Ti", "Ti", "Ti", "Ti", "Ti", "Si", "Si", "Si", "Si", "Si", "Si", "Si", "Si", "Si", "Si", "Si", "Si", "Ti", "Ti", "Ti", "Ti", "Ti", "Ti", "Si", "Si", "Si", "Si", "Si", "Si", "Si", "Si", "Si", "Si", "Si", "Si", "Ti", "Ti", "Ti", "Ti", "Ti", "Ti", "Si", "Si", "Si", "Si", "Si", "Si", "Si", "Si", "Si", "Si", "Si", "Si", "Ti", "Ti", "Ti", "Ti", "Ti", "Ti", "Si", "Si", "Si", "Si", "Si", "Si", "Si", "Si", "Si", "Ag", "Ag", "Ag", "Ag", "Ag", "Ag", "Ag", "Ag", "Ag", "Ag", "Ag", "Ag", "Ag", "Ag", "Ag", "Ag", "Ag", "Ag", "Ag", "Ag", "Ag", "Ag", "Ag", "Ag", "Ag", "Ag", "Ag", "Ag", "Ag", "Ag", "Ag", "Ag", "Ag", "Ag", "Ag", "Ag", "Ag", "Ag", "Ag", "Ag", "Ag", "Ag", "Ag", "Ag", "Ag", "Ag", "Ag", "Ag", "Ag", "Ag", "Ag", "Ag"], "positions_angstrom": [[-0.228, -1.939, 5.5], [-2.01, -11.797, 5.5], [-1.119, -6.868, 5.5], [-2.115, -9.245, 5.846], [-1.224, -4.316, 5.846], [4.846, -9.245, 5.846], [-5.698, -6.085, 6.572], [0.372, -11.014, 6.572], [1.263, -6.085, 6.572], [1.278, -3.538, 6.356], [-0.504, -13.396, 6.356], [0.387, -8.467, 6.356], [-3.274, -5.237, 7.154], [2.796, -10.166, 7.154], [-4.165, -10.166, 7.154], [-3.721, -7.691, 7.19], [-2.83, -2.762, 7.19], [3.24, -7.691, 7.19], [-0.238, -4.496, 8.098], [-2.019, -14.354, 8.098], [-1.128, -9.425, 8.098], [-1.303, -6.878, 8.179], [-0.412, -1.949, 8.179], [-2.194, -11.807, 8.179], [-5.633, -8.614, 8.912], [-4.742, -3.685, 8.912], [1.328, -8.614, 8.912], [-5.685, -6.065, 9.05], [0.385, -10.994, 9.05], [1.276, -6.065, 9.05], [-3.253, -7.779, 9.744], [-2.362, -2.85, 9.744], [3.708, -7.779, 9.744], [-2.817, -5.313, 9.746], [3.253, -10.242, 9.746], [-3.708, -10.242, 9.746], [0.592, -2.121, 10.534], [-1.201, -11.979, 10.554], [-0.29, -7.06, 10.524], [-0.42, -4.493, 10.66], [-2.216, -14.351, 10.678], [-1.31, -9.427, 10.662], [-4.735, -6.251, 11.407], [1.323, -11.185, 11.406], [2.233, -6.256, 11.411], [-5.8, -8.631, 11.536], [-4.915, -3.703, 11.531], [1.165, -8.643, 11.552], [-2.355, -5.412, 12.174], [3.678, -10.329, 12.184], [-3.249, -10.347, 12.188], [-2.814, -7.877, 12.175], [-1.938, -2.935, 12.178], [-3.712, -12.806, 12.252], [0.535, -4.614, 13.265], [-6.417, -4.654, 13.256], [-0.347, -9.576, 13.3], [0.461, -2.089, 13.06], [-1.31, -11.962, 13.121], [-0.371, -7.024, 13.034], [-4.676, -8.801, 13.816], [-3.797, -3.926, 13.791], [2.248, -8.831, 13.879], [-4.909, -6.259, 14.136], [1.207, -11.208, 14.184], [2.01, -6.212, 14.17], [-2.164, -7.962, 14.507], [-1.416, -3.136, 14.568], [-3.168, -12.907, 14.706], [-1.743, -5.5, 14.56], [4.201, -10.482, 14.55], [-2.75, -10.358, 14.574], [-1.919, -11.256, 16.733], [-2.739, -8.595, 16.765], [-3.412, -5.821, 16.416], [-3.63, -2.972, 16.546], [0.856, -10.152, 16.527], [0.166, -7.522, 16.147], [-0.508, -4.911, 16.704], [-0.899, -2.212, 16.783], [3.755, -9.418, 16.75], [2.963, -6.881, 16.468], [-5.579, -9.239, 16.558], [-6.078, -6.612, 16.416], [-1.003, -13.754, 16.036], [-3.088, -12.76, 18.768], [-3.816, -10.161, 18.742], [-4.378, -7.454, 18.697], [-4.907, -4.793, 18.575], [-0.219, -12.019, 18.715], [-0.861, -9.362, 18.686], [-1.562, -6.725, 18.625], [-2.157, -4.039, 18.757], [2.514, -11.187, 18.749], [1.881, -8.546, 18.657], [1.229, -5.969, 18.672], [0.735, -3.298, 18.756], [0.257, -0.606, 18.727], [-2.02, -11.061, 20.827], [-2.611, -8.407, 20.827], [-3.203, -5.753, 20.827], [-3.794, -3.098, 20.827], [0.794, -10.303, 20.827], [0.203, -7.649, 20.827], [-0.388, -4.994, 20.827], [-0.98, -2.34, 20.827], [3.608, -9.544, 20.827], [3.017, -6.89, 20.827], [-5.426, -9.165, 20.827], [-6.017, -6.511, 20.827], [-1.429, -13.715, 20.827], [-3.132, -12.768, 22.865], [-3.723, -10.113, 22.865], [-4.314, -7.459, 22.865], [-4.906, -4.805, 22.865], [-0.317, -12.009, 22.865], [-0.909, -9.355, 22.865], [-1.5, -6.701, 22.865], [-2.091, -4.046, 22.865], [2.497, -11.251, 22.865], [1.906, -8.597, 22.865], [1.314, -5.942, 22.865], [0.723, -3.288, 22.865], [0.132, -0.634, 22.865]]}, "run_times": ["search of a film's placings with PET-MAD (124 atoms): 99 s on 16 vCPUs (AMD EPYC).", "r²SCAN+rVV10 relaxation of a slab, 5 runs (52 to 124 atoms): 39 to 494 s each on 16 vCPUs (AMD EPYC, Intel Xeon)."]}